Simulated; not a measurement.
{"formula": "Ru3IrO8", "space_group": "Immm", "property": "pair of antisites", "of": {"defect": "Ir and Ru on each other's sites", "charge": 0}, "method": {"name": "r²SCAN supercell, relaxed in a fixed cell", "program": "dft", "known_error": "It wasn't checked against measurement; in seven tests a larger cell changed it by up to 0.34 eV, and may change it by more where the two atoms aren't neighbours or leave their sites."}, "notes": ["Those differ slightly, which adds to the error of any difference between the runs, and can by itself fail a check.", "Two nearby atoms of unlike elements, from among Ir and Ru, were exchanged in a ferrimagnetic supercell of 96 atoms that repeats every 10.9 Å, and all atoms were relaxed in the fixed cell.", "An element's sites are numbered in the order in which the structure lists them.", "The values leave out spin–orbit coupling.", "The remaining notes are on the crystal's structure and ground state.", "Without a U, r²SCAN can turn an insulating oxide or halide with moments into a metal.", "The magnetic orders were compared without spin–orbit coupling, which is strong on Ru, and can change which is lowest.", "r²SCAN can give a metal moments that are too large, or that the real one lacks, and can choose the wrong order."], "values": {"energy_to_exchange_two_nearby_atoms_eV": 0.01}, "structure": {"cell": {"a": 6.259, "b": 6.347, "c": 6.341}, "sites": [["Ru", "2a", 0, 0, 0], ["Ru", "4f", 0.2507, 0.5, 0], ["Ir", "2b", 0, 0.5, 0.5], ["O", "4i", 0, 0, 0.3058], ["O", "4j", 0.5, 0, 0.3061], ["O", "8n", 0.2496, 0.1941, 0]], "relaxed_in": "r²SCAN", "starting_structure": "an ordered model of a disordered alloy, made by putting other elements into a structure from the Materials Project or the Crystallography Open Database and relaxing it with the learned potential PET-OMat"}, "ground_state": {"method": "r²SCAN", "program": "dft", "energy_above_hull_meV_per_atom": 0, "magnetic_order": "ferrimagnetic"}, "notes_on_the_results": {"notes": ["The cheapest pair is Ir–Ru2 (3.54 Å), whose exchange takes 0.01 eV.", "The mean distance to the atoms that were nearest to each site goes from 1.98 to 1.97 Å with Ru on Ir's site (6 O) and from 1.97 to 1.98 Å with Ir on Ru2's site (6 O).", "The exchanged atoms' moments: Ru −0.6 μB, against +0.6 on its own site. Each is counted in a sphere whose size follows the atom's shortest bond, so part of a change can come from that. It changes the crystal's net moment by −0.82 μB.", "A learned potential (PET-OMat) gave DFT its first guesses, and found no other low minimum by pushing the atoms around this pair, leaving aside any in which it goes back. Also relaxed: Ir–Ru1 (3.13 Å), 0.04 eV higher."]}, "run_times": {"this_property": ["The learned potential PET-OMat, relaxations of a supercell with an antisite pair (96 atoms, 2 defect positions): 44 s on 16 vCPUs (AMD EPYC).", "r²SCAN relaxation in a fixed cell, 2 runs (96 atoms, 3×3×3 k-mesh, spin-polarised): 3.0 min (4 steps) and 4.7 min (5 steps) on 16 vCPUs (AMD EPYC).", "r²SCAN single point, 2 runs (96 atoms, 3×3×3 k-mesh, spin-polarised): 11 to 16 min each on 16 vCPUs (AMD EPYC).", "r²SCAN single point, 4 runs (96 atoms, 3×3×3 k-mesh, spin-polarised): 3.0 to 5.1 min each on 16 vCPUs (AMD EPYC), summing to 15 min.", "r²SCAN single point, 2 runs (12 atoms, spin-polarised): 31 s (6×6×6 k-mesh) and 89 s (1,536 k-points) on 4 vCPUs (Intel Xeon).", "r²SCAN single point, 2 runs (96 atoms, 192 k-points, spin-polarised): 6.4 to 9.0 min each on 32 vCPUs (AMD EPYC).", "r²SCAN relaxation in a fixed cell (96 atoms, 3×3×3 k-mesh, spin-polarised, 5 steps): 35 min on 16 vCPUs (AMD EPYC).", "Together these used 31 vCPU-hours.", "Its runs, timed or not, include those on the perfect crystal."]}}